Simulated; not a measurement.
{"what": "The passage of one C atom through graphene with a 21.8° tilt boundary of pentagons and heptagons.", "series": ["Non-metal atoms through graphene with a 21.8° tilt boundary of pentagons and heptagons (the atom changes)", "C atoms through openings in graphene (the opening changes)"], "method": "Plane-wave PAW DFT in VASP 6.6.1, with Gaussian smearing of 0.05 eV, and a correction of the energy for the cell's dipole. Structures, and every value that names no other method, are from r²SCAN+rVV10 on a shifted 2×2 k-mesh, at its own lattice constant. Structures, paths and vibrations are on quicker settings (450 eV, coarser grids and softer datasets), and the values under energies are single points at 500 eV. At each minimum and top the next lower total moment was tried too. So was the next higher, if the free guest and the empty sheet have that much, if moments were opposed, or if the gap for turning a spin was under 1.2 eV. Where a low-lying state had two or more unpaired electrons on separate atoms, one start with those opposed was tried as well. The values of HSE06+D3(BJ), rev-vdW-DF2, RPBE+D3(0) are single points at those structures, from r²SCAN+rVV10's lowest spin state and any of another total within 0.4 eV, and not their own minima or saddles. D3 is added by the library dftd3, with no three-body term. Each value under energies includes the change that r²SCAN+rVV10 gave on a shifted 4×4 k-mesh. The periodic cell is neutral, with one guest, and the sheet free-standing, with no substrate or field. Spin is collinear, with no spin–orbit coupling. Energies are static, with no zero-point or thermal terms, except where they say so.", "search": "The learned potential PET-MAD-S 1.6 proposed the structures: it dropped the atom on up to ten spots of each face (or of one, where they're alike) and put it at 16 random places in the sheet, all within 2.3 Å of the defect's middle, and relaxed 8 ways through, of which 2 had their minima relaxed in DFT. The minima and tops given here were then relaxed in r²SCAN+rVV10, with every atom free and the cell fixed, by our own optimiser. A hop's images were roughly relaxed across it, each with a spring to its proposed place, and its saddle was then converged with no spring. A saddle's order was tested only in the guest's own vibrations. The atom was also dropped into the widest channel in r²SCAN+rVV10 itself, and straight over the potential's best landing if that lay within the sheet and no other drop had reached it. The path is the lowest over all those hops, which may be joined through copies by symmetry. Hops that looked far lower than the highest weren't climbed. No path was tried on which the atom stays behind in place of one of the sheet's, or carries one away, so a lower route may exist.", "lab_check": "This kind missed its only measured barrier: r²SCAN+rVV10 gives 4.2 eV for H through flat graphene, four times the 1.0 eV that one lab infers for it (Sun et al., arXiv:1912.09220), perhaps of another process. H's binding to graphene is within 3% of a value inferred from its lifetime on graphite, and Si's bond in graphene's vacancy within 4% of its imaged length. Six of seven observed sites or moments are right. The exception is H on h-BN, which is seen on B in a thin film, and here rests unbonded. Nothing is checked for the chalcogenides, or for a barrier at a defect.", "known_errors": "The search can miss a lower path or minimum. Two random cases that were searched again, harder and from another seed, gave the same within 1 meV, which is too few to say how often. The cell's size is still untested for atoms. The other functionals are at the main one's lattice constant, so part of their spread is strain. In graphene and h-BN, RPBE gains about 0.8 eV for each Å by which the sheet's bonds lengthen in all, which can be most of a low barrier, and rev-vdW-DF2 a third of that. ", "definitions": "A minimum counts if the guest has pulled none of the sheet's atoms from its place and lies within 3.1 Å of the defect's axis, or else only where no other was found. A landing is the lowest such one that an atom dropped from that side relaxed into, which can lie within the sheet, or any lower one on the paths at over 0.5 Å from the middle on that side, if the way from there has the same top. A barrier is the path's top over that landing, so it leaves out the energy to get away again afterwards. The binding energy is the free atom's and the empty sheet's, less that of the deepest minimum that counts, which needn't lie on the path. A height is over the sheet's middle plane, as that lies about the atom. ", "empty_sheet": {"cell": "C96", "lattice_constant_A": 2.456, "faces_are_alike": true, "widest_straight_channel_radius_to_the_nuclei_A": 1.54, "cell_moment_muB": 0, "about": "The cell holds two opposed boundaries, 9.7 Å apart. Its sides were relaxed beforehand in another program (our DFT code), and scaled to this lattice constant."}, "free_atom_moment_muB": {"r²SCAN+rVV10": 2.0, "HSE06+D3(BJ)": 2.0, "rev-vdW-DF2": 2.0, "RPBE+D3(0)": 2.0}, "outcome": "In r²SCAN+rVV10 the top lies 1.8 eV under the free atom, so the barrier and any rate are only those of moving between two bound sites, and not of getting free. In r²SCAN+rVV10 the cell's moment is 0 μB at the upper landing and 2 at the top, so the barrier assumes that the spin changes freely on the way. In r²SCAN+rVV10 the opening holds the atom 2.0 eV more tightly than the perfect sheet's face does, so getting away costs more than passing. The guest is one of the sheet's own elements, so it can fill an empty site, or change places with one of the sheet's atoms. Only its own passage was searched, and such an exchange may be far easier, so no rate is given.", "energies": {"barrier_from_above_eV": {"r²SCAN+rVV10": 1.2, "HSE06+D3(BJ)": 1.16, "rev-vdW-DF2": 1.36, "RPBE+D3(0)": 1.48}, "binding_energy_eV": {"r²SCAN+rVV10": 3.02, "HSE06+D3(BJ)": 2.86, "rev-vdW-DF2": 3.3, "RPBE+D3(0)": 3.26}, "top_over_the_free_atom_eV": {"r²SCAN+rVV10": -1.82, "HSE06+D3(BJ)": -1.7, "rev-vdW-DF2": -1.94, "RPBE+D3(0)": -1.78}, "deepest_minimum_over_an_adatom_on_the_perfect_sheet_eV": {"r²SCAN+rVV10": -2.02, "HSE06+D3(BJ)": -1.89, "rev-vdW-DF2": -1.96, "RPBE+D3(0)": -2.12}, "top_over_an_adatom_on_the_perfect_sheet_eV": {"r²SCAN+rVV10": -0.82, "HSE06+D3(BJ)": -0.73, "rev-vdW-DF2": -0.6, "RPBE+D3(0)": -0.64}}, "the_guest's_vibrations_per_cm": {"about": "Harmonic, and negative where imaginary. The sheet is held still, so the top's lowest, which is taken as the one along the path, can be real. Those under about 100, or 200 for H, are within the noise.", "at_the_landing_from_above": [432, 703, 1056], "at_the_top": [164, 719, 1562]}, "what_zero_point_energy_would_add_to_the_barrier_eV": 0.01, "landing_from_above": {"height_A": 1.11, "nearest_neighbours_A": {"C": [1.39, 1.41]}, "moment_in_the_guest's_paw_sphere_muB": 0.16, "guest_bader_charge_e": 0.03, "largest_move_of_a_sheet_atom_A": 1.16, "sheet_bonds_opened": ["C–C from 1.49 to 2.30 Å"], "cell_moment_muB": 0}, "top_of_the_path": {"height_A": 0.17, "nearest_neighbours_A": {"C": [1.31, 1.31]}, "moment_in_the_guest's_paw_sphere_muB": 0.63, "guest_bader_charge_e": -0.5, "largest_move_of_a_sheet_atom_A": 1.1, "sheet_bonds_opened": ["C–C from 1.49 to 2.49 Å"], "cell_moment_muB": {"r²SCAN+rVV10": 2.0, "HSE06+D3(BJ)": 2.0, "rev-vdW-DF2": 1.8, "RPBE+D3(0)": 1.87}, "energy_of_deforming_the_sheet_alone_eV": 5.26}, "path": {"about": "From above to below, in r²SCAN+rVV10 on the quicker settings and the coarser mesh. Energies count from the landing from above, and the images' include the smearing's entropy. Images are only roughly relaxed, on springs, and can lie a few per cent over a saddle. Of two humps in a hop that mirror each other only one was climbed.", "steps": [{"minimum_eV": 0.0, "height_A": 1.11, "nearest_neighbours_A": {"C": [1.39, 1.41]}}, {"hop": "climbed", "top_eV": 1.19, "images_height_A": [1.11, 0.94, 0.7, 0.17, -0.26, -0.68, -1.03], "images_eV": [0.0, 0.3, 0.83, 1.19, 0.95, 0.37, 0.0], "images_cell_moment_muB": [0.0, 0.0, 0.0, 2.0, 2.0, 2.0, 0.0]}, {"minimum_eV": 0.0, "height_A": -1.03, "nearest_neighbours_A": {"C": [1.39, 1.41]}}], "crosses_this_far_from_the_axis_A": 1.0, "higher_paths_tops_eV": [1.37]}, "structures": {"about": "Cartesian positions in Å, from r²SCAN+rVV10, of the guest and then of 30 of the sheet's atoms about its way.", "cell": [[13.058, 0.0, 0.0], [0.0, 19.357, 0.0], [0.0, 0.0, 14.0]], "empty": ["C -3.27 2.38 0.03", "C -2.79 1.11 0.04", "C -1.43 0.72 0.04", "C 0.95 1.39 0.03", "C -0.44 1.71 0.03", "C 5.10 -0.72 0.04", "C 1.84 2.52 0.02", "C 1.38 3.87 0.01", "C -2.31 3.41 0.01", "C -0.92 3.08 0.02", "C 0.00 4.16 0.01", "C 3.74 -1.11 0.04", "C 3.26 2.38 0.03", "C 3.26 -2.38 0.03", "C 4.22 -3.41 0.02", "C -2.31 -3.41 0.02", "C 2.89 0.00 0.04", "C 1.50 0.00 0.03", "C 3.74 1.11 0.04", "C 5.10 0.72 0.04", "C 1.84 -2.52 0.02", "C -0.44 -1.71 0.03", "C 0.95 -1.39 0.03", "C -0.92 -3.08 0.02", "C 0.00 -4.16 0.01", "C 1.38 -3.87 0.01", "C -1.43 -0.72 0.04", "C -3.64 0.00 0.04", "C -2.79 -1.11 0.04", "C -3.27 -2.38 0.03"], "landing_from_above": ["C 0.93 -0.56 1.82", "C -3.24 2.37 0.30", "C -2.74 1.10 0.52", "C -1.38 0.71 0.65", "C 1.00 1.64 0.67", "C -0.42 1.79 0.57", "C 5.07 -0.72 0.50", "C 1.89 2.67 0.33", "C 1.41 3.96 0.07", "C -2.30 3.43 0.19", "C -0.91 3.13 0.29", "C 0.01 4.21 0.08", "C 3.71 -1.09 0.75", "C 3.30 2.44 0.28", "C 3.24 -2.41 0.69", "C 4.19 -3.42 0.38", "C -2.36 -3.46 0.19", "C 2.92 0.10 0.75", "C 1.59 0.40 1.06", "C 3.77 1.16 0.45", "C 5.11 0.72 0.35", "C 1.82 -2.69 0.74", "C -0.53 -1.89 0.69", "C 0.82 -1.77 1.11", "C -0.98 -3.20 0.36", "C -0.03 -4.25 0.23", "C 1.36 -3.97 0.34", "C -1.42 -0.78 0.66", "C -3.62 0.00 0.47", "C -2.78 -1.13 0.51", "C -3.28 -2.39 0.31"], "top_of_the_path": ["C 0.90 -0.46 -0.38", "C -3.22 2.37 -0.41", "C -2.73 1.09 -0.44", "C -1.36 0.69 -0.48", "C 1.02 1.71 -0.96", "C -0.40 1.79 -0.67", "C 5.07 -0.71 -0.52", "C 1.93 2.76 -0.93", "C 1.43 4.04 -0.62", "C -2.29 3.44 -0.39", "C -0.89 3.14 -0.54", "C 0.03 4.24 -0.48", "C 3.69 -1.08 -0.63", "C 3.35 2.50 -0.93", "C 3.21 -2.37 -0.28", "C 4.17 -3.40 -0.04", "C -2.41 -3.49 0.17", "C 2.99 0.12 -1.02", "C 1.65 0.45 -0.96", "C 3.86 1.19 -1.03", "C 5.15 0.74 -0.71", "C 1.82 -2.70 -0.11", "C -0.59 -1.93 -0.05", "C 0.80 -1.74 -0.13", "C -1.03 -3.23 0.14", "C -0.05 -4.26 0.24", "C 1.36 -3.99 0.14", "C -1.44 -0.80 -0.25", "C -3.62 -0.01 -0.31", "C -2.80 -1.14 -0.18", "C -3.32 -2.40 0.02"]}, "run_times": ["r²SCAN+rVV10 relaxations of the perfect sheet's unit in VASP, at eight lattice constants (2 atoms): 292 s on 8 vCPUs (AMD EPYC).", "r²SCAN+rVV10 relaxation in VASP, with any trials of other spin states, 7 runs (96 to 97 atoms): 1,489 to 22,592 s each on 16 vCPUs (AMD EPYC, Intel Xeon).", "a search for resting places and paths, by the learned potential PET-MAD-S 1.6 (97 atoms): 912 s on 8 vCPUs (AMD EPYC).", "r²SCAN+rVV10 relaxation of one image across its path, in VASP, 12 runs (97 atoms): 3,341 to 12,873 s each on 16 vCPUs (AMD EPYC, Intel Xeon).", "r²SCAN+rVV10 search for the lowest crossing of two spin states, in VASP, 4 runs (97 atoms): 12,531 to 19,946 s each on 16 vCPUs (AMD EPYC, Intel Xeon).", "r²SCAN+rVV10 search for a saddle in VASP, with the guest's vibrations and any trials of other spin states there, 2 runs (97 atoms): 12,451 to 21,315 s each on 16 vCPUs (AMD EPYC, Intel Xeon).", "single points in VASP, with any trials of other spin states, by r²SCAN+rVV10, rev-vdW-DF2, RPBE+D3(0), 3 runs (96 to 97 atoms): 6,090 to 27,057 s each on 16 vCPUs (AMD EPYC).", "single points in VASP, with any trials of other spin states, by r²SCAN+rVV10, HSE06+D3(BJ), 3 runs (96 to 97 atoms): 2,837 to 25,744 s each on 32 vCPUs (AMD EPYC, Intel Xeon).", "single points in VASP, with any trials of other spin states, by r²SCAN+rVV10 (96 atoms): 2,096 s on 16 vCPUs (AMD EPYC).", "the guest's vibrations by finite differences, in r²SCAN+rVV10, in VASP (97 atoms): 2,578 s on 16 vCPUs (AMD EPYC).", "single points in VASP, with any trials of other spin states, by r²SCAN+rVV10, rev-vdW-DF2, RPBE+D3(0) (1 atoms): 643 s on 8 vCPUs (AMD EPYC).", "single points in VASP, with any trials of other spin states, by r²SCAN+rVV10, HSE06+D3(BJ) (1 atoms): 324 s on 8 vCPUs (Intel Xeon).", "single points in VASP, with any trials of other spin states, by r²SCAN+rVV10 (1 atoms): 150 s on 8 vCPUs (AMD EPYC)."]}